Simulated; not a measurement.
{"formula": "Hf2RuPdSb2", "space_group": "I-42d", "property": "Seebeck coefficient against doping and temperature", "of": {"carriers": "holes"}, "method": {"name": "Boltzmann equation at a constant relaxation time, on HSE06's bands with spin–orbit coupling, as our own script fitted them to its levels and r²SCAN's", "program": "The DFT code and BoltzTraP2 26.3.1", "known_error": "In our tests on 16 doped crystals with gaps under 1 eV in r²SCAN, it missed 66 measured coefficients by 20 μV/K in the median, and nine in ten by under 70."}, "notes": ["BoltzTraP2 interpolated the bands from 256 k-points that symmetry leaves distinct, and misses further points near the edges by about 1 meV.", "In an intermetallic compound of a transition metal, HSE06 can make the gap far too wide.", "Each mass is that of one parabolic band with as many holes and the same conductivity or Seebeck coefficient. Those are of the holes alone, and count the undoped crystal's own among them.", "The values without an axis are for grains of all orientations side by side.", "While one sign of carrier conducts, the coefficient depends on how the relaxation time changes with energy, and not on its length. The second set of values has scattering in proportion to the density of states, which in doped crystals missed measurements by more, nearly always falling short, and sometimes had the wrong sign.", "Doping only moves the Fermi level in the static crystal's bands, which is crude at 10²¹ per cm³. Phonon drag and polarons are left out, and whether the crystal can be so doped or so heated isn't calculated."], "caution": "Some of these results are doubtful; see the notes after them.", "values": {"net_doping_per_cm3": [1e+18, 1e+19, 1e+20, 1e+21], "seebeck_coefficient_microvolt_per_K": {"300 K": [544, 347, 166, 50], "600 K": [642, 444, 252, 103], "900 K": [674, 508, 314, 146]}, "seebeck_coefficient_with_scattering_by_density_of_states_microvolt_per_K": {"300 K": [483, 288, 117, 10], "600 K": [576, 378, 189, 31], "900 K": [584, 431, 236, 63]}, "seebeck_coefficient_by_axis_microvolt_per_K": {"a": {"300 K": [545, 348, 166, 50], "600 K": [643, 445, 253, 104], "900 K": [670, 510, 315, 148]}, "c": {"300 K": [542, 345, 165, 49], "600 K": [641, 443, 251, 100], "900 K": [683, 505, 311, 142]}}, "conductivity_over_relaxation_time_1e18_per_ohm_m_s": {"300 K": [0.046, 0.46, 4.7, 43], "600 K": [0.046, 0.45, 4.5, 39], "900 K": [0.043, 0.41, 4.0, 35]}, "conductivity_over_relaxation_time_by_axis_1e18_per_ohm_m_s": {"a": {"300 K": [0.045, 0.46, 4.7, 42], "600 K": [0.045, 0.45, 4.5, 39], "900 K": [0.042, 0.41, 4.0, 35]}, "c": {"300 K": [0.048, 0.48, 4.9, 44], "600 K": [0.047, 0.47, 4.6, 40], "900 K": [0.043, 0.41, 4.1, 35]}}, "undoped_seebeck_coefficient_microvolt_per_K": {"600 K": 179, "900 K": 131}, "undoped_seebeck_coefficient_with_scattering_by_density_of_states_microvolt_per_K": {"600 K": -42, "900 K": -57}, "undoped_seebeck_coefficient_by_axis_microvolt_per_K": {"a": {"600 K": 80, "900 K": 58}, "c": {"600 K": 424, "900 K": 313}}, "undoped_conductivity_over_relaxation_time_1e18_per_ohm_m_s": {"600 K": 0.00016, "900 K": 0.011}, "undoped_conductivity_over_relaxation_time_by_axis_1e18_per_ohm_m_s": {"a": {"600 K": 0.00017, "900 K": 0.012}, "c": {"600 K": 0.00014, "900 K": 0.0097}}, "undoped_carriers_of_each_sign_per_cm3": {"600 K": 2000000000000000.0, "900 K": 1.6e+17}, "fermi_level_below_the_valence_band_top_eV": {"300 K": [-0.09, -0.03, 0.04, 0.23], "600 K": [-0.25, -0.13, 0.0, 0.2], "900 K": [-0.43, -0.25, -0.07, 0.16]}, "conductivity_mass_in_electron_masses": {"300 K": [0.61, 0.61, 0.6, 0.66], "600 K": [0.62, 0.62, 0.62, 0.72], "900 K": [0.69, 0.69, 0.7, 0.81]}, "seebeck_mass_in_electron_masses": {"300 K": [1.5, 1.5, 1.5, 1.7], "600 K": [1.6, 1.6, 1.6, 1.9], "900 K": [1.7, 1.7, 1.8, 2.0]}, "highest_power_factor_over_relaxation_time_1e10_W_per_m_K2_s": {"300 K": 14, "600 K": 41, "900 K": 75}, "doping_at_that_power_factor_per_cm3": {"300 K": 2e+20, "600 K": 1e+21, "900 K": 1e+21}, "seebeck_coefficient_at_that_power_factor_microvolt_per_K": {"300 K": 123, "600 K": 103, "900 K": 146}, "gap_of_these_bands_eV": 1.12}, "structure": {"cell": {"a": 6.305, "c": 12.571}, "sites": [["Hf", "8d", 0.244, 0.25, 0.125], ["Ru", "4a", 0, 0, 0], ["Pd", "4b", 0, 0, 0.5], ["Sb", "8d", 0.7554, 0.25, 0.125]], "relaxed_in": "r²SCAN", "starting_structure": "a calculated one from the Open Quantum Materials Database"}, "ground_state": {"method": "r²SCAN", "program": "dft", "energy_above_hull_meV_per_atom": 0, "magnetic_order": "none"}, "notes_on_the_results": {"notes": ["The bands are r²SCAN's, corrected by a fit to HSE06's own levels at 35 k-points. Near the edges the fit misses a point that is left out of it by about 3 meV, on average.", "The bands have a gap of 1.12 eV, against a gap of 0.92 eV in r²SCAN with spin–orbit coupling.", "Within 0.3 eV of their top, the valence bands have maxima at Γ (one valley, shared by 2 bands) and at Γ (one valley, 0.06 eV lower).", "The undoped crystal's own electrons and holes change the coefficient by 10 μV/K or more up to 10¹⁸ per cm³ at 900 K, and the second set's often at heavier doping and lower temperature too. Those values hang on the gap, and on giving electrons and holes the same relaxation time.", "The undoped values hang on the gap, and the coefficient above all on the assumption that electrons and holes have the same relaxation time. At 600 and 900 K the two sets disagree even in its sign, so the bands alone don't settle it. At 600 K they hold only for a perfect crystal, since a real one's defects can outnumber so few carriers. At 600 K the coefficient can be tens of μV/K off, since the sums count no state over 18 kT from the Fermi level. At 300 K the gap is too wide for the sums to give them.", "The highest power factor is sought among the dopings of 10¹⁷ to 10²¹ per cm³ that give the coefficient the carriers' own sign, and leave the Fermi level within 0.5 eV of the gap. At 600 and 900 K it is still rising at one of those limits.", "The remaining notes are on the crystal's structure and ground state.", "Without spin–orbit coupling, a narrow gap in r²SCAN of a compound of Sb, Te, Hg or Tl can be too wide as well as too narrow."]}, "run_times": {"this_property": ["r²SCAN+SOC single point with band energies, 11 runs (12 atoms, 75 k-points): from 16 s (bands at 6 k-points) to 41 s (bands at 51 k-points) on 16 vCPUs (AMD EPYC), summing to 5.1 min.", "Gaussian-process model of a hybrid's correction to the bands, 3 runs: 2 s each on 4 vCPUs (AMD EPYC), summing to 6 s.", "HSE06+SOC single point with band energies, 5 runs (12 atoms, 16 k-points, bands at 6 k-points, light settings): 66 s to 3.4 min each on 32 vCPUs, summing to 11 min.", "BoltzTraP2, band interpolation and Boltzmann transport (12 atoms, 24 bands, 256 irreducible k-points): 10 s on 4 vCPUs (AMD EPYC).", "BoltzTraP2, band interpolation and search for valleys (12 atoms, 24 bands, 256 irreducible k-points): 8 s on 4 vCPUs (AMD EPYC).", "Together these used 7.5 vCPU-hours."]}}